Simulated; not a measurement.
{"formula": "Sr3SbBO3", "space_group": "P6_3/mmc", "property": "point defect", "of": {"defect": "Sr vacancy", "site": ["Sr", "2b", 0, 0, 0.25]}, "method": {"name": "HSE06 supercell at one k-point, with the atoms held where r²SCAN left them after a search in PBEsol, and corrected for its size", "program": "VASP 6.6.1, with our DFT code for the band gap and the permittivities, and pydefect 0.10.1 for the correction", "known_error": "This sort of defect wasn't checked systematically, but donors' levels deeper than 0.1 eV were 0.3 eV from measured ones on average, and anion vacancies' 0.5 eV; it binds localised holes less deeply than our study in r²SCAN, by up to 2 eV in the widest gaps."}, "notes": ["At a charge of 0 or above, the vacancy's holes can bond the anions around it in many ways. So further starting structures brought those anions together, or moved one towards the empty site. The most promising new structures, if any, were also relaxed in r²SCAN, and count where it finds them clearly lower. A still lower one isn't ruled out.", "The remaining notes are on the crystal's structure and ground state.", "The gap in r²SCAN is typically 20 to 30% too narrow, by our tests.", "With spin–orbit coupling a gap in r²SCAN is usually too narrow, so it needn't be nearer the real one than the gap without."], "caution": "Some of these results are doubtful; see the notes after them.", "values": {"host_band_gap_eV": 2.93, "stable_charges": null, "transition_levels": [{"charges": "0/-1", "above_valence_band_eV": null, "below_conduction_band_eV": null}, {"charges": "-1/-2", "above_valence_band_eV": null, "below_conduction_band_eV": null}]}, "structure": {"cell": {"a": 5.344, "c": 13.673}, "sites": [["Sr", "2b", 0, 0, 0.25], ["Sr", "4f", "1/3", "2/3", 0.6112], ["Sb", "2a", 0, 0, 0], ["B", "2c", "1/3", "2/3", 0.25], ["O", "6h", 0.4829, 0.9658, 0.25]], "relaxed_in": "r²SCAN", "starting_structure": "a calculated one, made by putting other elements into a structure from the Materials Project or the Crystallography Open Database and relaxing it with the learned potential PET-OMat"}, "ground_state": {"method": "r²SCAN", "program": "our DFT code", "energy_above_hull_meV_per_atom": 0, "magnetic_order": "none"}, "notes_on_the_results": {"notes": ["Charges from +4 to −2 were calculated, in a supercell of 64 atoms whose images lie 10.7 Å apart. There, at one mean-value k-point, away from Γ, VASP relaxed 25 defect structures with PBEsol, and then, with r²SCAN, the best at each charge that the defect held. A relaxation stops, often at its first step in the second functional, once it is predicted to gain under 4 meV more in the first or 8 meV in the second, and that gain is counted. One that runs out of steps may have up to 50 meV left. The size correction (after Kumagai and Oba) uses a static permittivity of 10.4 to 11.3 by axis. Of two sites it is on the one that is lowest at a charge of −2, by 0.07 eV in PBEsol. Its other charges were started only there, and on another site its levels may differ.", "VASP then ran HSE06 on two of the defect's structures and on the perfect cell, with the atoms held. Those are the states that were stable in r²SCAN or might become so, and the hybrid hasn't tested any other charge. The valence-band top is the perfect cell's highest level, moved by r²SCAN's step from its k-point to the true top, and the gap of 2.9 eV is HSE06's by our DFT code. These values leave out spin–orbit coupling, which narrows the ground state's gap by 0.15 eV.", "As the Fermi level rises through the gap, the defect's charge seems to go from 0 to −1, then −2. (0/−1) isn't settled: at a charge of 0, a further hole may well be held like the one before it, but this method can't show by how much. (−1/−2) isn't settled: at a charge of −1, the study in r²SCAN, with self-interaction taken out, traps its hole, and the hybrid binds it less than that study does, and by under 0.6 eV if at all, on a structure from that study. It isn't known whether the defect can turn positive.", "Counting from the valence-band top, the study from r²SCAN's energies, in the same gap, has (0/−1) not settled; (−1/−2) at 0.82 eV. That study's energy at a charge of −1 isn't plain r²SCAN's, whose self-interaction tends to spread a carrier. The trapped hole's energy is taken from its orbital, as calculated in the same structure without that carrier.", "At a charge of −2, its 6 nearest O (at first 2.68 Å away) move about 0.1 Å outwards, and its 3 nearest B (at first 3.09 Å away) move about 0.05 Å outwards.", "In HSE06 some of the charge is in a band at a charge of −1, so that state is left out.", "With self-interaction taken out, the study in r²SCAN traps a hole 0.82 eV from the valence-band top, at a charge of −1. Methods can differ by half an eV or more on such a carrier, even on one structure.", "These further numbers aren't settled. A state at a charge of −1 isn't counted, since some of the charge is in a band. If it is counted, then by HSE06's own states, at −1 and −2, (−1/−2) lies 0.47 eV above the valence-band top. The energy of so spread a hole depends on the cell. At its one k-point, the perfect crystal's highest filled level lies 0.05 eV below the valence-band top, and the hole gains up to 0.10 eV by exchange with itself.", "HSE06 often makes so wide a gap too narrow, by a few tenths of an eV or, in the widest, by over 2 eV, so levels may lie further from one edge or both than is given, and one just inside the true gap may be missed."]}, "run_times": {"this_property": ["Our DFT code, r²SCAN single point (16 atoms, 50 k-points): 6 s on 4 vCPUs (AMD EPYC 9R45).", "Our DFT code, HSE06 single point with band energies (16 atoms, 50 k-points, bands at 3 k-points): 56 s on 16 vCPUs (AMD EPYC).", "Our DFT code, r²SCAN single point with band energies (16 atoms, 108 k-points, bands at 4 k-points): 11 s on 4 vCPUs (Intel Xeon Platinum 8375C).", "Our DFT code, r²SCAN DFPT Γ-point phonons, permittivity and Born charges with their ground state (16 atoms, 50 k-points, further k-points of its own for the field's response): 5.2 min on 4 vCPUs (Intel Xeon Platinum 8175M).", "pydefect, finite-size charge corrections, 38 runs: 1 to 8 s each on 4 vCPUs, summing to 2.0 min.", "Its runs, timed or not, include those on the perfect crystal, and the semilocal search for the defect's structures."]}}